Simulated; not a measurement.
{"formula": "Mg3RuAg2In3", "space_group": "P-62m", "property": "Bader charges", "method": {"name": "r²SCAN, with Bader's analysis of the density", "program": "our DFT code", "known_error": "In our tests on over 100 crystals, our DFT code's and VASP's mean charges of an element differed by 0.01 e in the median, and by about 0.3 e at most, in perchlorates, where our DFT code's match a calculation with all the electrons."}, "notes": ["A Bader charge is not an oxidation state: in a salt it's usually smaller, and in an alloy it also counts how the atoms share the space.", "Our own script averages the atoms' charges, and gives any maximum of the density on a bond between two like atoms of a non-metal or metalloid to those atoms.", "Electrons between the atoms, as in an electride, count as an atom's unless the density has a maximum there."], "values": {"mean_charges_e": {"Mg": 1.55, "Ru": -1.32, "Ag": -1.3, "In": -0.24}, "mean_basin_volumes_Å3": {"Mg": 6.8, "Ru": 24.2, "Ag": 28.8, "In": 24.4}}, "structure": {"cell": {"a": 7.825, "c": 3.305}, "sites": [["Mg", "3f", 0.3753, 0, 0], ["Ru", "1a", 0, 0, 0], ["Ag", "2d", "1/3", "2/3", 0.5], ["In", "3g", 0.7223, 0, 0.5]], "relaxed_in": "r²SCAN", "starting_structure": "a calculated one from the Alexandria database"}, "ground_state": {"method": "r²SCAN", "program": "our DFT code", "energy_above_hull_meV_per_atom": 53, "magnetic_order": "none"}, "run_times": {"this_property": ["Our DFT code, r²SCAN single point with Bader charges (9 atoms, 735 k-points): 36 s on 4 vCPUs (AMD EPYC)."]}}